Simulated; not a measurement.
{"formula": "Ba6Bi2Al12O27", "space_group": "R3", "property": "relaxed structure and formation energy", "method": {"name": "r²SCAN", "program": "our DFT code", "known_error": "On oxides and halides in our tests, it missed measured formation enthalpies by 0.07 eV per atom and volumes by 1% on average. Its competing phases and elements may have used any of our builds. Put on one zero, their energies agreed within 0.13 meV per atom in nine of ten, but about one magnetic run in fifty ended in another state."}, "notes": ["A learned potential took the relaxation's first steps, and DFT finished it. No distortion of lower symmetry was looked for, except any that an order of spins or orbitals brings, so the crystal may be unstable against one.", "The values with spin–orbit coupling rest on a further run, with no atom moved. All the others leave it out. In our tests on six compounds, our DFT code and VASP differed by 0.01 eV per atom on average in the coupling's effect on the formation energy.", "The hull is built from a list of measured and predicted phases of these elements, in the same method. Most of those were relaxed by a learned potential and then loosely by DFT, which in a few left the potential's cell as it was.", "Without spin–orbit coupling, which lowers free atoms of Tl, Pb, Bi and Po, the cohesive energy is too high.", "A label such as Ba1 counts that element's sites, in the structure's order.", "The formation energy is relative to bcc Ba, rhombohedral Bi, fcc Al and O₂ molecules.", "Our list of phases has no other structure of this formula, so none was compared.", "With spin–orbit coupling a gap in r²SCAN is usually too narrow, so it needn't be nearer the real one than the gap without."], "caution": "Some of these results are doubtful; see the notes after them.", "values": {"formation_energy_eV_per_atom": -3.112, "energy_above_hull_meV_per_atom": 0, "cohesive_energy_eV_per_atom": 6.02, "band_gap_eV": 3.96, "gap_is_direct": true, "least_direct_gap_eV": 3.96, "density_g_per_cm3": 4.68, "volume_Å3_per_atom": 15.09, "magnetic_order": "none", "formation_energy_with_spin_orbit_eV_per_atom": -3.095, "band_gap_with_spin_orbit_eV": 3.39, "least_direct_gap_with_spin_orbit_eV": 3.39, "dimensions_of_bonding": 3, "is_polar": true, "nearest_neighbours_Å": {"Al–O": 1.74, "Bi–O": 2.18, "Ba–O": 2.67}, "neighbours": {"Ba1 and Ba2": "8 O at 2.67 to 3.01 Å", "Bi1": "6 O (3 at 2.21 and 3 at 2.73 Å) [distorted BiO₃ trigonal pyramid]", "Bi2": "6 O (3 at 2.18 and 3 at 2.85 Å) [BiO₃ trigonal pyramid]", "Al1, Al2, Al3 and Al4": "4 O at 1.74 to 1.79 Å [AlO₄ tetrahedron, angles 105 to 115°]", "O1, O3, O4, O5, O7 and O9": "2 Al at 1.74 to 1.77 Å (123 to 133° apart) and 2 Ba at 2.67 to 3.01 Å", "O2 and O8": "2 Al at 1.76 to 1.79 Å (121 to 124° apart), 1 Bi at 2.73 to 2.85 Å and 1 Ba at 2.82 to 2.88 Å", "O6": "2 Bi at 2.18 and 2.21 Å (87° apart) and 2 Ba at 2.79 and 2.84 Å"}, "shortest_distances_of_other_pairs_Å": {"Bi–Bi": 3.03, "Al–Al": 3.1, "Ba–Al": 3.42, "Bi–Al": 3.57}, "lowest_mixture_of_other_formulas": [{"formula": "BaAl2O4", "space_group": "P6_3", "share_of_atoms": 0.894, "formation_energy_eV_per_atom": -3.326, "structure_is_from": "the Materials Project"}, {"formula": "Bi2O3", "space_group": "P2_1/c", "share_of_atoms": 0.106, "formation_energy_eV_per_atom": -1.284, "structure_is_from": "the Materials Project"}], "energy_above_that_mixture_meV_per_atom": -3}, "structure": {"cell": {"a": 18.241, "c": 7.383}, "sites": [["Ba", "9b", 0.0808, 0.517, 0], ["Ba", "9b", 0.1878, 0.7721, 0.8231], ["Bi", "3a", 0, 0, 0.0215], ["Bi", "3a", 0, 0, 0.432], ["Al", "9b", 0.0163, 0.2772, 0.9434], ["Al", "9b", 0.0719, 0.682, 0.2079], ["Al", "9b", 0.0798, 0.885, 0.7808], ["Al", "9b", 0.1918, 0.0792, 0.7097], ["O", "9b", 0.015, 0.7242, 0.3131], ["O", "9b", 0.0243, 0.1422, 0.6389], ["O", "9b", 0.0551, 0.3754, 0.837], ["O", "9b", 0.0615, 0.592, 0.3146], ["O", "9b", 0.0816, 0.5127, 0.6184], ["O", "9b", 0.089, 0.0041, 0.2302], ["O", "9b", 0.137, 0.3969, 0.5049], ["O", "9b", 0.1441, 0.1211, 0.8584], ["O", "9b", 0.181, 0.7594, 0.2011]], "relaxed_in": "r²SCAN", "before_relaxation": {"source": "a guess, made by putting other elements into another crystal's structure, and relaxing or resizing it with learned potentials", "space_group": "R3", "cell": {"a": 18.278, "c": 7.389}, "sites": [["Ba", "9b", 0.0808, 0.5172, 0], ["Ba", "9b", 0.1875, 0.7722, 0.8278], ["Bi", "3a", 0, 0, 0.0206], ["Bi", "3a", 0, 0, 0.4338], ["Al", "9b", 0.0154, 0.2769, 0.946], ["Al", "9b", 0.0714, 0.6811, 0.2113], ["Al", "9b", 0.0808, 0.8865, 0.7817], ["Al", "9b", 0.1919, 0.0804, 0.7144], ["O", "9b", 0.0136, 0.7223, 0.3162], ["O", "9b", 0.0227, 0.141, 0.6409], ["O", "9b", 0.0537, 0.3749, 0.8402], ["O", "9b", 0.0624, 0.5911, 0.3144], ["O", "9b", 0.0817, 0.5119, 0.619], ["O", "9b", 0.0885, 0.0037, 0.2307], ["O", "9b", 0.1384, 0.3973, 0.511], ["O", "9b", 0.1434, 0.1217, 0.8621], ["O", "9b", 0.1799, 0.7593, 0.2066]]}}, "notes_on_the_results": {"notes": ["Through its 8 O, each Ba shares edges with 3 Ba, 1 Bi and 5 Al, and corners with 1 Ba, 1 Bi and 4 Al. Through its 6 O, each Bi shares a face with 1 Bi, edges with 3 Ba, and corners with 3 Ba and 6 Al. Through their 4 O, Al1 and Al2 each share edges with 3 Ba, and corners with 2 Ba and 4 Al (Al–O–Al 123 to 133°). Through their 4 O, Al3 and Al4 each share edges with 2 Ba, and corners with 2 Ba, 2 Bi and 4 Al (Al–O–Al 121 to 127°).", "The relaxed crystal is itself among the listed phases, one built by analogy with a form of Sr₆Bi₂Al₁₂O₂₇.", "No moments survive from a start with parallel spins.", "The band gap is direct, at the zone-boundary point k = (0.5, 0.5, 0). The valence bands are as high at Γ, to within 0.01 eV. Here k is in the reciprocal axes of the conventional cell.", "Its band edges weren't searched for again with spin–orbit coupling, so its gap with that may be too wide.", "Without spin–orbit coupling, a wide gap in r²SCAN of an oxide of Bi is typically within about 10% of the measured edge of absorption."]}, "run_times": {"relaxation_and_ground_state": ["The learned potential PET-MAD, first guess at the structure, which DFT may not use (47 atoms): 26 s on 4 vCPUs (AMD EPYC).", "Our DFT code, r²SCAN single point, 3 runs (47 atoms): from 10 s (3×3×3 k-mesh) to 24 s (56 k-points) on 16 vCPUs (AMD EPYC), summing to 55 s.", "Our DFT code, r²SCAN relaxation (47 atoms, 3×3×3 k-mesh, 5 steps): 23 s on 16 vCPUs (AMD EPYC).", "Our DFT code, r²SCAN single point with band energies, 2 runs (47 atoms, 3×3×3 k-mesh): 19 s (bands at 12 k-points) and 32 s (bands at 32 k-points) on 16 vCPUs (AMD EPYC).", "Our DFT code, r²SCAN+SOC single point with band energies (47 atoms, 3×3×3 k-mesh, bands at 9 k-points): 59 s on 16 vCPUs (AMD EPYC).", "Together these used 52 vCPU-minutes."]}}